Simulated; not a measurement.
{"formula": "Ba3In2MoO9", "space_group": "P-3m1", "property": "refractive index and optical absorption", "method": {"name": "r²SCAN by independent particles, moved to HSE06's gap, without excitons, local fields, phonons or spin–orbit coupling", "program": "dft", "known_error": "In our tests on 54 crystals with direct gaps over 1.2 eV, it missed the refractive index measured below the gap by 3% on average, while Abbe numbers were about a quarter too high, and absorption near the edge was often only half the measured."}, "notes": ["The onsets share the error of HSE06's gap. In our tests on 25 oxides of early transition metals to which it gave 2 to 4 eV, HSE06 missed the measured gap, mostly an edge of absorption, by 0.4 eV on average, and was usually too wide.", "The remaining notes are on the crystal's structure and ground state.", "The gap in r²SCAN is typically 20 to 30% too narrow, by our tests."], "caution": "The crystal's structure or ground state is in some doubt; see the notes after the results.", "structure": {"cell": {"a": 5.888, "c": 7.204}, "sites": [["Ba", "1a", 0, 0, 0], ["Ba", "2d", "1/3", "2/3", 0.3145], ["In", "2d", "1/3", "2/3", 0.8326], ["Mo", "1b", 0, 0, 0.5], ["O", "3e", 0.5, 0, 0], ["O", "6i", 0.1552, 0.8448, 0.6521]], "relaxed_in": "r²SCAN", "starting_structure": "a calculated one from the Materials Project"}, "values": {"refractive_index_at_long_wavelengths": 2.15, "electronic_permittivity": 4.63, "refractive_index_at_589_nm": 2.23, "refractive_index_at_589_nm_by_polarisation": {"across c": 2.23, "along c": 2.24}, "birefringence_at_long_wavelengths": 0.007, "birefringence_at_589_nm": 0.008, "abbe_number": 17, "onset_of_direct_absorption_at_1_per_μm_eV": 3.1, "onset_above_band_gap_eV": 0.09, "onset_of_direct_absorption_at_10_per_μm_eV": 4.0, "direct_absorption_at_589_nm_per_μm": 0, "efficiency_of_an_ideal_solar_cell_0.5_μm_thick_by_direct_absorption_percent": 3.2}, "ground_state": {"method": "r²SCAN", "program": "dft", "energy_above_hull_meV_per_atom": 8, "magnetic_order": "none"}, "notes_on_the_results": {"notes": ["Every transition is moved up by 0.97 eV, which makes the least direct gap 3.05 eV, as in HSE06. The band gap in HSE06 is 3.01 eV, and without phonons nothing is absorbed between the two.", "The transition across r²SCAN's least direct gap, at Γ, is weak: its Kane energy 2|p|²/m is 0.09 eV, as a mean over polarisations (0.13 across c and 0.00 along c). That is summed over the 2 transitions within about 0.03 eV of the lowest. The first transition at that point whose mean Kane energy is 1 eV or more lies 1.81 eV higher.", "Some polarisation reaches 1 per μm at 3.09 eV, and at 3.25 eV all of them do, a spread of 0.16 eV. By axis, it is first reached at 3.09 eV across c and 3.25 eV along c.", "Up to 10 eV, the mean ε₂, smoothed by 0.1 eV, has peaks of 0.37 at 3.2 eV, 7.2 at 5.3 eV, 2.7 at 6.3 eV and 5.0 at 8.5 eV.", "Sunlight (AM1.5G) offers 1.8 mA/cm² above the band gap of 3.01 eV, of which a film 500 nm thick on a mirror, with no reflection at its front, absorbs 1.3. With only the radiative loss of a perfect absorber with that gap, a film's efficiency would be 3.2%.", "The remaining notes are on the crystal's structure and ground state.", "The crystal lies 8 meV per atom above another structure of this formula, one built by analogy with a form of Ba₃In₂WO₉, in space group Immm."]}, "run_times": {"this_property": ["HSE06 single point with band energies (15 atoms, 4×4×4 k-mesh, bands at 3 k-points): 25 s on 16 vCPUs (AMD EPYC).", "r²SCAN single point with independent-particle optics (15 atoms, 100 k-points, 129 bands, k·p interpolation between the k-points): 56 s on 4 vCPUs (AMD EPYC).", "r²SCAN single point with independent-particle optics (15 atoms, 100 k-points, 1 k-point for the optics, 42 empty bands): 14 s on 4 vCPUs (AMD EPYC).", "Together these used 11 vCPU-minutes."]}}